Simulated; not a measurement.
{"formula": "CoRh14Pt", "space_group": "Amm2", "property": "Bader charges", "method": {"name": "r²SCAN, with Bader's analysis of the density", "program": "our DFT code", "known_error": "In our tests on over 100 crystals, our DFT code's and VASP's mean charges of an element differed by 0.01 e in the median, and by about 0.3 e at most, in perchlorates, where our DFT code's match a calculation with all the electrons."}, "notes": ["Sites are numbered by element in the order of the structure's list, and are given only where an element's atoms differ by 0.05 e or more.", "A Bader charge is not an oxidation state: in a salt it's usually smaller, and in an alloy it also counts how the atoms share the space.", "Our own script averages the atoms' charges, and gives any maximum of the density on a bond between two like atoms of a non-metal or metalloid to those atoms.", "Electrons between the atoms, as in an electride, count as an atom's unless the density has a maximum there.", "The values leave out spin–orbit coupling.", "The remaining notes are on the crystal's structure and ground state.", "r²SCAN puts the magnetic metals Cr, Fe and Co too low in energy beside many of their compounds, so one that has been made can seem unstable, most of all where that element is among its competing phases.", "r²SCAN can give a metal moments that are too large, or that the real one lacks, and can choose the wrong order."], "structure": {"cell": {"a": 8.772, "b": 5.377, "c": 9.307}, "sites": [["Co", "2a", 0, 0, 0], ["Rh", "2b", 0.5, 0, 0.1665], ["Rh", "2b", 0.5, 0, 0.6663], ["Rh", "4c", 0.2476, 0, 0.8347], ["Rh", "4c", 0.2514, 0, 0.3326], ["Rh", "4d", 0, 0.2487, 0.2508], ["Rh", "4e", 0.5, 0.2493, 0.9169], ["Rh", "8f", 0.2497, 0.2474, 0.0838], ["Pt", "2a", 0, 0, 0.4998]], "relaxed_in": "r²SCAN", "starting_structure": "a calculated one from the Alexandria database"}, "values": {"mean_charges_e": {"Co": 0.55, "Rh": -0.01, "Pt": -0.41}, "charges_of_unlike_sites_e": {"Rh1": -0.01, "Rh2": 0.01, "Rh3": -0.04, "Rh4": 0.03, "Rh5": -0.03, "Rh6": -0.01, "Rh7": -0.01}, "mean_basin_volumes_Å3": {"Co": 10.2, "Rh": 13.8, "Pt": 16.0}}, "ground_state": {"method": "r²SCAN", "program": "our DFT code", "energy_above_hull_meV_per_atom": 37, "magnetic_order": "antiferromagnetic"}, "run_times": {"this_property": ["Our DFT code, r²SCAN single point with Bader charges (32 atoms, 512 k-points, spin-polarised): 14 min on 32 vCPUs (Intel Xeon)."]}}